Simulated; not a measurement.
{"property": "adsorption energy", "adsorbate": "butadiene", "adsorbate_name": "1,3-butadiene", "adsorbate_formula": "C4H6", "surface": "α-cristobalite SiO₂(101) with 4.9 single silanols per nm²", "series": ["Adsorption of butadiene on the metals, nitrides and oxides that meet in selective deposition, changing the surface"], "definition": "The energy of the slab with one adsorbate, less those of the relaxed clean slab and the free adsorbate, so that a negative one means binding. It has no zero-point, thermal or spin–orbit term.", "method": "Plane-wave PAW DFT, with a dipole correction and Gaussian smearing of 0.01 eV, extrapolated to none. r²SCAN+rVV10 relaxed the slabs at a cutoff of 570 eV with the Γ point. rev-vdW-DF2, RPBE-D3, HSE06-D3 and ωB97M-V are self-consistent single points on those structures, at 510 eV (570 for ωB97M-V). D3 is the dftd3 library's, with zero damping for RPBE and Becke–Johnson damping for HSE06. The free adsorbate is in a box, at Γ, relaxed from a conformer that the learned potential OrbMol chose. The DFT code's cutoffs are the middle of a smooth edge, and its single points have its search for lower electronic states. The slab's runs have no spin, and that with the adsorbate was tested for a magnetic state.", "slab": "The slab was cut from the bulk crystal, with two sheets of tetrahedra. Its lowest layers are held at the bulk's places, and their cut bonds are capped with H. Its top was annealed with the learned potential PET-MAD-S 1.6, and r²SCAN+rVV10 then chose among several forms. Its cell has 64 O, 32 Si and 16 H, and one adsorbate on one side, which is 0.61 per nm².", "search": "The learned potential PET-MAD with D3 and another learned potential proposed poses from 240 starts and 56 further moves. DFT took a few steps in 10 trials, and went on to relax 4. The search was for the whole molecule, and didn't look for its reactions, whose products may lie much lower. Starts were put in contact, so a barrier may lie between the gas and a structure here.", "known_errors": "Against 14 measured energies of small molecules on hydroxylated silica, r²SCAN+rVV10 failed our check. It missed them by 0.51 eV on average (95% of their mean), mostly binding too strongly, and changes between like cases by 0.30 eV (326%). The other methods' errors in the energies were 83% in rev-vdW-DF2, 78% in RPBE-D3, 101% in HSE06-D3 and 93% in ωB97M-V. All but one of those cases set a powder against the best site of a small patch of glass, which has deep hollows and strained Si. They leave out additions across a Si–O bond, by a rule made after the first results. On quartz, the one crystal, r²SCAN+rVV10's error was 5%. In 76 adsorptions of molecules on silicon and, less often, its oxide and nitride, mostly weak ones, the mean differences from our values corrected to CCSD(T) were 8% (0.05 eV) for r²SCAN+rVV10, 10% for rev-vdW-DF2, 12% for ωB97M-V, 15% for RPBE-D3 and 17% for HSE06-D3. In 70 random cases, two searches that were at least as thorough as this one differed by over 0.05 eV in five (by up to 1.2 eV, or about 50%), and in a sixth only one of them found a minimum with the molecule whole. So a lower structure is missed in a few per cent or more. In 25 cases, 1.3 to 2 times the area moved the energy by 0.02 eV on average (1%), and 0.19 at most. In 27 cases on nine crystalline faces, a slab half as thick again moved it by 0.01 eV on average (1%) and 0.08 at most, but on rutile TiO₂(110) the thickness moved it by up to 0.3 eV (12%).", "adsorption_energy_eV": {"r²SCAN+rVV10": -0.48, "rev-vdW-DF2": -0.42, "RPBE-D3": -0.45, "HSE06-D3": -0.52, "ωB97M-V": -0.47}, "agreement": "The 5 functionals agree on the sign. They span 0.10 eV, or 21% of r²SCAN+rVV10's value.", "in_r²SCAN+rVV10": {"geometry": {"about": "A bond here is a distance within 0.4 Å of the sum of two covalent radii, or 0.3 Å with H.", "binding": "No atom of it is within bonding distance of the surface, and it has no ordinary hydrogen bond.", "pair_that_comes_nearest_to_a_bond_ang": {"adsorbate C to surface H": 2.23}, "height_of_its_lowest_C_over_the_outermost_O_ang": 1.42, "largest_move_in_the_slab_but_for_H_ang": {"O": 0.36}, "shortest_distance_to_its_periodic_images_ang": 7.35}, "parts_of_the_energy_eV": {"straining_the_slab": 0.09, "straining_the_adsorbate": 0.0, "joining_the_two_in_those_shapes": -0.57}, "rVV10's_term_within_the_whole_eV": -0.2, "bader_charges_e": {"net_on_the_adsorbate's_atoms": 0.05}, "dipole_of_the_free_adsorbate_debye": 0.0, "shift_of_the_vacuum_level_on_adsorption_eV": -0.24, "structure": {"about": "In Å, from the slab's nearest atom, with z along the outward normal.", "cell_ang": [[12.857, 0.0, 0.0], [-2.052, 12.692, 0.0], [0.0, 0.0, 29.0]], "adsorbate": ["C 2.54 -1.34 1.99", "C 1.45 -1.79 1.36", "C 0.10 -1.40 1.73", "C -1.00 -1.79 1.07", "H 2.47 -0.66 2.83", "H 3.53 -1.65 1.68", "H 1.56 -2.47 0.52", "H 0.01 -0.75 2.59", "H -0.93 -2.45 0.21", "H -1.99 -1.47 1.37"], "nearest_atoms_of_the_slab": ["H 0.00 0.00 0.00", "H 3.19 0.17 -0.05", "O -0.16 -4.01 -1.71", "O 4.08 -2.85 -0.65", "H 4.98 -2.67 -0.36", "O 0.99 -1.65 -2.22", "O 3.93 0.76 -0.26", "O 0.29 0.50 -0.78", "O -1.37 -0.71 -2.54", "Si -1.42 -5.02 -1.80", "Si 0.89 -3.21 -2.65", "O 2.36 -3.82 -2.41", "Si 0.15 -0.27 -2.20", "O -1.77 -5.72 -0.38", "O -2.74 -4.15 -2.16", "O -3.86 -0.85 -1.70", "Si 3.91 -3.45 -2.15"]}}, "orbital_levels_from_the_vacuum_eV": {"about": "A thin slab's edges differ from a thick crystal's, and may be those of either face. An empty level within 1.2 eV of the vacuum is left out.", "r²SCAN+rVV10": {"clean_slab_over_the_whole_zone": {"highest_filled": -8.31, "lowest_empty": -1.59}, "free_adsorbate": {"highest_filled": -5.96, "lowest_empty": -1.67}, "with_the_adsorbate_on_the_mesh": {"highest_filled": -6.5, "lowest_empty": -2.24, "shares_of_those_on_the_adsorbate": [0.93, 0.93]}}, "HSE06": {"clean_slab_over_the_whole_zone": {"highest_filled": -9.17, "lowest_empty": -1.4}, "free_adsorbate": {"highest_filled": -6.42, "lowest_empty": -1.32}, "with_the_adsorbate_on_the_mesh": {"highest_filled": -6.93, "lowest_empty": -1.83, "shares_of_those_on_the_adsorbate": [0.94, 0.92]}}}, "runs_below": "They are those on the slab with its adsorbate, and any that ran out of memory. The references' had like inputs, and are left out with their warnings. The first steps were stopped after six on purpose, which the DFT code can call a failure.", "run_times": ["relaxations with a learned potential, and not DFT (122 atoms): 48 s on one shared H100.", "search for poses with the learned potential PET-MAD-S 1.6.0 and D3 (122 atoms): 2,119 s on 16 vCPUs (AMD EPYC).", "r²SCAN+rVV10 first steps from several poses in the DFT code, 3 runs (122 atoms): 196 to 415 s each on 8 vCPUs (AMD EPYC).", "r²SCAN+rVV10 relaxation, 4 runs (122 atoms): 35 to 246 s each on 8 vCPUs (AMD EPYC, Intel Xeon).", "r²SCAN+rVV10 single point, 2 runs (122 atoms): 232 to 321 s each on 8 vCPUs (AMD EPYC).", "rev-vdW-DF2 and RPBE single points (122 atoms): 48 s on 8 vCPUs (AMD EPYC).", "HSE06 single point (122 atoms): 17 s on one H200.", "ωB97M-V single point (122 atoms): 34 s on one H200."]}